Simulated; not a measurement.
{"formula": "KF", "space_group": "Pm-3m", "property": "orbital make-up of the electronic states", "method": {"name": "r²SCAN, with Löwdin's projections of the states", "program": "our DFT code", "known_error": "In our tests on 61 crystals, our DFT code and VASP agreed within 0.05 eV on a centre and 1 point on a share nine times in ten, but another choice of orbitals often changes a share by 10 to 60% of itself, and typically moves a centre by 0.1 eV, or by 0.3 for an early metal's d and 0.7 for a metal's p."}, "notes": ["Our DFT code projects the states on free atoms' orbitals, made orthogonal by Löwdin's method, and our own script averages over energy, so counts and shares are approximate.", "A shell's centre is the mean energy of the middle 80% of its filled states, over all its element's atoms, and its marks are the means around their 10% and 90% points. Its count includes its share of the bonds, so a formally empty shell has one too.", "What a shell has below the lowest energy that is counted, as in the 2s bands of N, O and F, is left out, so its count can be short.", "Energies are from the valence-band top, and states are counted down to −12 eV, or −17 for K 3p. A shell may have gaps between its marks, so its centre is a mean and needn't be a level. Weight in a distant band can pull a mark far out, and the centre too.", "The shares of the highest filled and the lowest empty state are means over any states that are degenerate with them. Those within 0.3 eV can differ, since a flatter band nearby can outweigh that state.", "The remaining notes are on the crystal's structure and ground state.", "A real form can lie above another if it is made at high pressure or temperature. DFT can also misrank two forms, as r²SCAN puts rutile above anatase, and hcp Co above bcc.", "The gap of a halide in r²SCAN is typically 25 to 35% too narrow, by our tests."], "caution": "Some of these results are doubtful; see the notes after them.", "structure": {"cell": {"a": 3.179}, "sites": [["K", "1a", 0, 0, 0], ["F", "1b", 0.5, 0.5, 0.5]], "relaxed_in": "r²SCAN", "starting_structure": "a calculated one from the Materials Project"}, "values": {"filled_shells": {"K 3p": {"electrons_per_atom": 6.0, "centre_eV": -10.3, "lower_mark_eV": -10.8, "upper_mark_eV": -9.8}, "F 2p": {"electrons_per_atom": 5.9, "centre_eV": -0.5, "lower_mark_eV": -0.9, "upper_mark_eV": -0.1}}, "shares_within_0.3_eV_of_the_valence_band_top_percent": {"F 2p": 98, "the rest": 2}, "shares_within_0.3_eV_of_the_conduction_band_bottom_percent": {"F 2p": 1, "the rest": 99}, "shares_of_the_highest_filled_state_percent": {"F 2p": 100}, "shares_of_the_lowest_empty_state_percent": {"the rest": 100}}, "ground_state": {"method": "r²SCAN", "program": "our DFT code", "energy_above_hull_meV_per_atom": 57, "magnetic_order": "none"}, "notes_on_the_results": {"notes": ["The highest energy at which K 3p holds most of the states is −9.66 eV, and the next band begins 8.35 eV above that.", "The rest of the states lies in shells that aren't named, such as most elements' outer s, or in no orbital, as between the atoms. At the conduction-band bottom it is so large that the named shells are a poor description. Most metals' empty p shells aren't projected on, so their neighbours' counts and shares take in part of that weight.", "The remaining notes are on the crystal's structure and ground state.", "The crystal lies 57 meV per atom above another structure of this formula, a measured one (COD 9008652) in space group Fm-3m."]}, "run_times": {"this_property": ["Our DFT code, r²SCAN single point with density of states (2 atoms, 8×8×8 k-mesh, 17×17×17 k-mesh for the density of states): 2 s on 4 vCPUs (AMD EPYC)."]}}